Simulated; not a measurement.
{"formula": "MgCrPd6", "space_group": "P4/mmm", "property": "surface energy and work function", "of": {"face": "(1 0 0)", "terminations": ["MgCrPd2, with 4 Pd at 1.95 Å beneath it as cut", "4 Pd, with MgCrPd2 at 1.95 Å beneath it as cut"]}, "method": {"name": "r²SCAN on a slab", "program": "dft", "known_error": "In our r²SCAN tests on four faces of Fe and Ni, work functions were 0.25 to 1.0 eV too low, and Fe's mean surface energy matched measurement; other magnets' are untested."}, "notes": ["The slab was started in the crystal's magnetic order, and no other was tried at the face.", "The surface stress is rough: in our test on one face of a metal, it went from 0.8 to 1.9 N/m with the mesh and the thickness.", "The moments are sizes, for each element's outermost atoms, however deep those lie. Each is within a sphere whose radius is about 0.4 of its atom's shortest bond, so a change in that bond at the face changes the value by that alone.", "The slab's two sides differ, so its energy and stress are their means, and any pair of numbers is in the order of the terminations.", "The slab is bare and stoichiometric. A learned potential (PET-OMat) chose its cut and starting positions, from which r²SCAN relaxed it, with its middle held. A reconstruction may have been missed, and no other thickness was tried.", "The remaining notes are on the crystal's structure and ground state.", "r²SCAN can give a metal moments that are too large, or that the real one lacks, and can choose the wrong order."], "structure": {"cell": {"a": 3.907, "c": 7.838}, "sites": [["Mg", "1a", 0, 0, 0], ["Cr", "1b", 0, 0, 0.5], ["Pd", "1c", 0.5, 0.5, 0], ["Pd", "1d", 0.5, 0.5, 0.5], ["Pd", "4i", 0, 0.5, 0.2542]], "relaxed_in": "r²SCAN", "starting_structure": "a calculated one from the Alexandria database", "slab": {"atoms": 48, "thickness_A": 11.7, "surface_cell": {"a": 7.81, "b": 8.76, "gamma": 116.5}}}, "values": {"mean_surface_energy_J_per_m2": 1.68, "work_function_eV": [4.46, 4.89], "mean_tensile_surface_stress_averaged_over_directions_N_per_m": 1.9, "outer_atoms_move_out_from_slab_middle_A": [{"Mg": 0.01, "Cr": -0.07, "Pd": 0.0}, {"Pd": -0.06}], "moment_within_spheres_of_topmost_atoms_μB": [{"Cr": 3.64}, {"Cr": 3.26}], "their_moment_within_spheres_in_the_crystal_μB": [{"Cr": 3.36}, {"Cr": 3.36}]}, "ground_state": {"method": "r²SCAN", "program": "dft", "energy_above_hull_meV_per_atom": 0, "magnetic_order": "antiferromagnetic"}, "notes_on_the_results": {"notes": ["The cut breaks 26.1 Pd–Pd (2.74 to 2.79 Å), 13.1 Cr–Pd (2.74 to 2.76 Å) and 13.1 Mg–Pd (2.76 to 2.79 Å) bonds per nm², for the two new faces together."]}, "run_times": {"this_property": ["The learned potential PET-OMat, first guess at the structure, which DFT may not use (16 atoms): 12 s on 4 vCPUs (AMD EPYC).", "The learned potential PET-OMat, screening and relaxations of candidate slabs, 3 runs (at most 96 atoms): from 33 s (1 face) to 2.2 min (12 faces) on 16 vCPUs, summing to 3.4 min.", "r²SCAN relaxation in a fixed cell, 3 runs (spin-polarised, cell with vacuum): from 2.3 min (32 atoms, 49 k-points, 4 steps) to 4.2 min (80 atoms, 14 k-points, 4 steps) on 16 vCPUs (Intel Xeon), summing to 8.9 min.", "r²SCAN single point, 6 runs (spin-polarised): from 48 s (16 atoms, 900 k-points) to 4.3 min (16 atoms, 870 k-points) on 16 vCPUs, summing to 14 min.", "Together these used 6.9 vCPU-hours.", "These runs were for 3 cuts of its faces together."]}}